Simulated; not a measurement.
{"formula": "SrRh2O4", "space_group": "Pnma", "property": "Bader charges", "method": {"name": "r²SCAN, with Bader's analysis of the density", "program": "our DFT code", "known_error": "In our tests on over 100 crystals, our DFT code's and VASP's mean charges of an element differed by 0.01 e in the median, and by about 0.3 e at most, in perchlorates, where our DFT code's match a calculation with all the electrons."}, "notes": ["A Bader charge is not an oxidation state: in a salt it's usually smaller, and in an alloy it also counts how the atoms share the space.", "Our own script averages the atoms' charges, and gives any maximum of the density on a bond between two like atoms of a non-metal or metalloid to those atoms."], "caution": "The crystal's structure or ground state is in some doubt; see the notes after the results.", "values": {"mean_charges_e": {"Sr": 1.58, "Rh": 1.31, "O": -1.05}, "mean_basin_volumes_Å3": {"Sr": 14.2, "Rh": 12.1, "O": 10.5}}, "structure": {"cell": {"a": 9.256, "b": 3.168, "c": 10.967}, "sites": [["Sr", "4c", 0.2369, 0.25, 0.1612], ["Rh", "4c", 0.0557, 0.25, 0.3868], ["Rh", "4c", 0.087, 0.25, 0.9015], ["O", "4c", 0.08, 0.25, 0.5728], ["O", "4c", 0.3058, 0.25, 0.842], ["O", "4c", 0.385, 0.25, 0.5212], ["O", "4c", 0.4657, 0.25, 0.2892]], "relaxed_in": "r²SCAN", "starting_structure": "a calculated one from the Alexandria database"}, "ground_state": {"method": "r²SCAN", "program": "our DFT code", "energy_above_hull_meV_per_atom": 0, "magnetic_order": "none"}, "notes_on_the_results": {"notes": ["The remaining notes are on the crystal's structure and ground state.", "In our tests on compounds of Rh, Ir, Pd, Pt or Au with oxygen or a halogen, so narrow a gap in r²SCAN was typically 45 to 65% narrower than HSE06's, which may itself be too wide."]}, "run_times": {"this_property": ["Our DFT code, r²SCAN single point with Bader charges (28 atoms, 120 k-points): 19 s on 16 vCPUs (AMD EPYC)."]}}